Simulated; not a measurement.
{"formula": "SrLa2Mg3", "space_group": "P4/mmm", "property": "orbital make-up of the electronic states", "method": {"name": "r²SCAN, with Löwdin's projections of the states", "program": "our DFT code", "known_error": "In our tests on 61 crystals, our DFT code and VASP agreed within 0.05 eV on a centre and 1 point on a share nine times in ten, but another choice of orbitals often changes a share by 10 to 60% of itself, and typically moves a centre by 0.1 eV, or by 0.3 for an early metal's d and 0.7 for a metal's p."}, "notes": ["Our DFT code projects the states on free atoms' orbitals, made orthogonal by Löwdin's method, and our own script averages over energy, so counts and shares are approximate.", "A shell's centre is the mean energy of the middle 80% of its filled states, over all its element's atoms, and its marks are the means around their 10% and 90% points. Its count includes its share of the bonds, so a formally empty shell has one too.", "Energies are from the Fermi level, and states are counted down to −12 eV, or −17 for La 5d. A shell may have gaps between its marks, so its centre is a mean and needn't be a level. Weight in a distant band can pull a mark far out, and the centre too.", "Densities of states are of both spins, and are converged to about 5%, except beside narrow peaks and in dips. Those at the Fermi level are averaged over about 0.1 eV, so beside a steep edge they take in its tail.", "The rest of the states lies in shells that aren't named, such as most elements' outer s, or in no orbital, as between the atoms. Most metals' empty p shells aren't projected on, so their neighbours' counts and shares take in part of that weight.", "The empty d shell of Sr is projected on for the shares, and not for the counts.", "The d shells of Sr and La are wide enough to take in part of the neighbours' states, so their weight in the filled states and at the Fermi level can be too high.", "The f shell of La is empty in the free atom, so its count is mixed in from other states, and its weight in the filled states and at the Fermi level depends much on the projection."], "structure": {"cell": {"a": 4.048, "c": 12.193}, "sites": [["Sr", "1a", 0, 0, 0], ["La", "2g", 0, 0, 0.3442], ["Mg", "1d", 0.5, 0.5, 0.5], ["Mg", "2h", 0.5, 0.5, 0.1833]], "relaxed_in": "r²SCAN", "starting_structure": "a calculated one from the Alexandria database"}, "values": {"filled_shells": {"La 5d": {"electrons_per_atom": 2.8, "centre_eV": -1.12, "lower_mark_eV": -2.7, "upper_mark_eV": -0.2}, "La 4f": {"electrons_per_atom": 0.1, "centre_eV": -0.61, "lower_mark_eV": -1.7, "upper_mark_eV": -0.1}}, "states_at_the_fermi_level_per_eV_per_atom": 0.84, "mean_states_per_eV_per_atom_in_ranges_from_the_fermi_level": {"−1.5 to 0 eV": 0.83, "−0.3 to 0 eV": 0.71, "0 to 0.3 eV": 1.08, "0 to 1.5 eV": 1.03}, "shares_at_the_fermi_level_percent": {"La 5d": 49, "Sr 4d": 19, "La 4f": 5, "the rest": 26}, "states_at_the_fermi_level_per_eV_per_atom_of_its_element": {"Sr 4d": 0.97, "La 5d": 1.24, "La 4f": 0.13}}, "ground_state": {"method": "r²SCAN", "program": "our DFT code", "energy_above_hull_meV_per_atom": 23, "magnetic_order": "none"}, "notes_on_the_results": {"notes": ["Within 1.5 eV of the Fermi level the density of states, per eV and atom and averaged over about 0.1 eV, is highest (1.93) at the upper end of that range. Within 1.5 eV of the Fermi level it is lowest (0.28) at the lower end of that range."]}, "run_times": {"this_property": ["Our DFT code, r²SCAN single point with density of states, 2 runs (6 atoms, 243 k-points, 1,536-point k-mesh for the density of states): 31 to 34 s each on 4 vCPUs (AMD EPYC).", "Of these, the runs added for the analysis of the shells (methods run: r²SCAN) used 2.1 vCPU-minutes.", "Of these, the runs added for the analysis of the Fermi level (methods run: r²SCAN) used 2.3 vCPU-minutes.", "A calculation may also rest on runs that weren't added for it."]}}